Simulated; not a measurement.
{"formula": "Ti6PdAl3", "space_group": "P2_1/m", "property": "vacancy", "of": {"defect": "Al vacancy", "site": ["Al", "2e", 0.5984, 0.25, 0.7438], "charge": 0}, "method": {"name": "r²SCAN supercell, relaxed in a fixed cell", "program": "dft", "known_error": "In 25 pure metals the vacancy's energy was 0.3 eV from the measured one on average and up to 1.1 eV off; no alloy or metallic compound was checked, and of magnetic compounds only two oxides, whose O vacancies were 0.3 and 0.9 eV too high."}, "notes": ["It is in an antiferromagnetic supercell of 80 atoms that repeats every 9.2 Å.", "In the compound the chemical potential of Al is at most its element's, and wherever it is lower, the vacancy costs less by as much.", "An element's sites are numbered in the order in which the structure lists them.", "The remaining notes are on the crystal's structure and ground state.", "r²SCAN can give a metal moments that are too large, or that the real one lacks, and can choose the wrong order."], "values": {"formation_energy_with_its_atom_put_in_its_element_eV": 2.66, "the_same_with_no_atom_moved_eV": 2.89, "element_as": "fcc Al (space group Fm-3m)", "change_of_net_moment_muB": 1.1}, "structure": {"cell": {"a": 7.658, "b": 4.623, "c": 9.697, "beta": 108.78}, "sites": [["Ti", "2e", 0.0078, 0.25, 0.3495], ["Ti", "2e", 0.198, 0.25, 0.6398], ["Ti", "2e", 0.3961, 0.25, 0.4336], ["Ti", "2e", 0.5997, 0.25, 0.2254], ["Ti", "2e", 0.8037, 0.25, 0.0468], ["Ti", "2e", 0.9885, 0.25, 0.83], ["Pd", "2e", 0.3962, 0.25, 0.936], ["Al", "2e", 0.2036, 0.25, 0.1314], ["Al", "2e", 0.5984, 0.25, 0.7438], ["Al", "2e", 0.7934, 0.25, 0.5299]], "relaxed_in": "r²SCAN", "starting_structure": "a calculated one from the Alexandria database"}, "ground_state": {"method": "r²SCAN", "program": "dft", "energy_above_hull_meV_per_atom": 44, "magnetic_order": "antiferromagnetic"}, "notes_on_the_results": {"notes": ["Of the sites that DFT relaxed, the cheapest is Al2.", "Relaxing moves the nearest atoms: 1 Pd by 0.14 Å outwards; 3 Al by 0.07 Å outwards on average; 8 Ti by between 0.17 Å inwards and 0.05 Å outwards.", "A learned potential (PET-OMat) gave DFT its first guesses, and found no other low minimum by pushing the atoms around this vacancy. Also relaxed: Al1, 0.34 eV higher (its largest move is Ti's 0.20 Å); Al3, 0.97 eV higher (its largest move is Ti's 0.20 Å). That comparison is only on the relaxation's coarser k-points."]}, "run_times": {"this_property": ["The learned potential PET-OMat, relaxations of a supercell with a vacancy (79 atoms, 3 defect positions): 46 s on 16 vCPUs (AMD EPYC).", "r²SCAN relaxation in a fixed cell, 4 runs (12 k-points, spin-polarised): from 2.2 min (80 atoms, 5 steps) to 6.7 min (79 atoms, 5 steps) on 16 vCPUs, summing to 14 min.", "r²SCAN single point, 6 runs (spin-polarised): from 35 s (40 atoms, 24 k-points) to 19 min (79 atoms, 120 k-points) on 16 vCPUs, summing to 29 min.", "Together these used 12 vCPU-hours.", "Its runs, timed or not, include those on the perfect crystal, but not any shared ones behind its element's energy."]}}